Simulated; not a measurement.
{"formula": "LaPdCuAl2", "space_group": "P4/nmm", "property": "optical response and colour of a metal", "method": {"name": "r²SCAN", "program": "dft", "known_error": "In our tests on 21 metals, its reflectance near 633 nm missed the measured one by 4 percentage points in the median, but by 19 to 28 in copper, TiN and AuAl₂, and in an earlier test by 38 in VN."}, "notes": ["The spectrum is that of independent particles, without local fields or spin–orbit coupling. The free electrons' damping isn't calculated, but taken as 0.1 eV. The transitions between bands are smeared by 0.1 eV, and their lifetimes, which would smooth peaks and dips, are left out.", "A reflectance is a flat surface's at normal incidence, and the colour is that of its mirror reflection in daylight. They and ε are means over polarisations. The film is free-standing and has that mean ε, and the sunlight is AM1.5G. The sphere is far smaller than the wavelength, and a value for a range is a mean over photon energy.", "r²SCAN puts the filled d bands of Cu too high, so any transitions from them begin too low, in a true metal by some tenths of an eV. r²SCAN misplaces the f levels of La, so the transitions from or to them are unreliable.", "The lowest plasmon is taken as the first energy at which ε₁ rises through zero with an ε₂ under 2, or under 5 if that zero is sharp. The strongest peak of energy loss can lie far higher. Over 8 eV ε₁ often grazes zero, so the plasmon can be many eV wide, and another zero could have counted. Its energy hasn't been tested against measurement."], "values": {"unscreened_plasma_energy_of_free_electrons_eV": 4.34, "least_unscreened_plasma_energy_over_polarisations_eV": 3.07, "polarisation_of_plasmon_and_onset": "across c", "lowest_plasmon_eV": 12.93, "interband_onset_eV": null, "reflectance_percent": {"450 nm": 52, "550 nm": 54, "633 nm": 55, "650 nm": 58}, "permittivity_at_633_nm": {"ε1": -4.2, "ε2": 13}, "interband_ε2": {"0.5 eV": 100, "0.75 eV": 45, "1 eV": 28, "1.25 eV": 21, "1.5 eV": 18, "2 eV": 13, "3 eV": 6.5, "5 eV": 7.7}, "plasmonic_quality_−ε1/ε2_at_633_nm": 0.33, "colour_CIELAB": {"L*": 79, "a*": 0, "b*": 3, "C*": 3}, "sunlight_absorbed_by_an_opaque_piece_percent": 36, "daylight_through_a_10_nm_film_percent": 32, "width_of_hyperbolic_range_eV": 0.0, "absorption_of_a_small_sphere_in_water_um2_per_um3": {"400 to 700 nm": 25, "700 to 1350 nm": 5.7}, "mean_interband_ε2_from_800_to_2500_nm": 36}, "structure": {"origin_choice": 2, "cell": {"a": 4.294, "c": 10.373}, "sites": [["La", "2c", 0.25, 0.25, 0.2554], ["Pd", "2a", 0.75, 0.25, 0], ["Cu", "2c", 0.25, 0.25, 0.6296], ["Al", "2b", 0.75, 0.25, 0.5], ["Al", "2c", 0.25, 0.25, 0.8732]], "relaxed_in": "r²SCAN", "starting_structure": "a calculated one from the Open Quantum Materials Database"}, "ground_state": {"method": "r²SCAN", "program": "dft", "energy_above_hull_meV_per_atom": 38, "magnetic_order": "none"}, "notes_on_the_results": {"notes": ["The free electrons' plasma energy is 4.34 eV (4.8 across c and 3.1 along c). The plasmon is given for light polarised across c, where the crystal conducts best. That polarisation's ε₁ first rises through zero at 3.45 eV, but with an ε₂ of 6.0 that is too damped to count as a plasmon. The lowest zero that is sharp, or has little loss, is the plasmon at 12.93 eV.", "Up to 8 eV, the mean ε₂ of the transitions between bands has a local peak of 8.9 at 4.0 eV. For light polarised across c, the ε₂ of the transitions between bands is already over 1 at 0.3 eV, the lowest energy that is looked at, so no onset is given. A clear window, in which it stays under 1 just above the plasmon, is looked for only where the plasmon lies under 5 eV.", "At 633 nm, depending on the polarisation, it reflects 54% across c and 57% along c, a contrast of 3 points.", "Between 0.5 and 5 eV, a small sphere of it in water absorbs with its most prominent peak at 3.15 eV, where its cross-section for each volume is 44 μm² per μm³ and ε is −2.5 + 6.1i for the polarisation that absorbs most. By 5 eV that cross-section has risen further, to 63. The sphere's plasmon needs ε₁ near −3.5 and a small ε₂.", "From 4.03 eV to 4.77 eV, ε₁ is negative for one polarisation and positive for another, and that is the widest of several such stretches. But to count as hyperbolic it has to be larger in size than ε₂ in both, and no such range is 0.05 eV wide. Within that stretch it comes nearest at 4.65 eV, where ε is −0.89 + 7.6i across c and 1.1 + 9.6i along c."]}, "run_times": {"this_property": ["r²SCAN single point with independent-particle optics (10 atoms, 294 k-points, 147-point k-mesh for the optics, 148 bands, k·p interpolation between the k-points): 97 s on 4 vCPUs (Intel Xeon)."]}}